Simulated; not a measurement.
{"material": "ZnO with Be on 41.7% of the cation sites, stress-free", "series": ["ZnO with 20 X on cation sites, in a cell of 48 formula units, stress-free: the element X changes", "ZnO with n Be on cation sites, in a cell of 48 formula units, stress-free: the number n changes"], "method": "Plane-wave PAW DFT in our DFT code, with static nuclei, in a neutral periodic cell of 48 formula units, Zn28Be20O48. Structures were searched with the learned potential PET-MAD, which also proposed the steps, and relaxed on r²SCAN+rVV10's forces at the k-point (¼, ¼, ¼). Values in r²SCAN, PBEsol and LDA are each relaxed again in that functional, on its own lattice, and HSE06's are single points on the r²SCAN+rVV10 structures. Energies, gaps and charges are taken on four k-points that include Γ, after a search for lower electronic states, which also tries spin in the main method, and in the others if the gap is narrow. A gap is between the last filled and the first empty level there, a defect's included. The smooth cutoff is centred at 570 eV, or 510 eV in HSE06. The cell's size and c/a are free, and it keeps its hexagonal or cubic shape. The cations are in one fixed quasi-random arrangement. Coordinations are Hoppe's effective ones, with their weighted bond lengths. The layered structure is the wurtzite's own cell, relaxed with each column's mean buckling held at zero, so it needn't be a minimum. Rock salt and zinc blende have a quasi-random arrangement of their own. Two cells' levels are lined up by the mean electrostatic potential at their O atoms. There is no vibrational, surface or interface energy.", "known_errors": ["The checks against measurements give mean differences, for r²SCAN+rVV10 unless another method is named. Our marks were set beforehand. A value's is in brackets, and changes between compositions or stresses have to be within 50% of their size, with 80% going the right way.", "The lattice constant a, against AlScN and GaScN films: 0.8% off on 13 values (mark 1%); the changes are 31% off; 9 of 9 go the right way. This met our marks.", "The ratio c/a, against AlScN, AlBN, GaScN and ZnMgO films: 0.9% off on 20 values (mark 1.5%); the changes are 33% off; 12 of 12 go the right way. This met our marks.", "The HSE06 gap, against AlScN, AlBN, AlYN and ZnMgO films: 12% off on 13 values (mark 10%); the changes are 39% off; 7 of 8 go the right way. This missed our marks.", "The dopant's share past which rock salt is lower than wurtzite, against where it first appears in films: 33% off on 4 values (mark 25%). This missed our marks. It's 49% against 35 to 40% in AlScN, 37% against 58% in ZnMgO, and 19% against 30% in AlCrN.", "Other dopants weren't checked, nor the effects of vacancies or strain.", "VASP's r²SCAN+rVV10 differs by 1% on 7 energies (of 339 meV per formula unit on average).", "In undoped crystals, on 33 energies (of 350 meV per formula unit on average), the differences from the RPA are 3% for r²SCAN+rVV10, 5% for r²SCAN, 9% for PBEsol, 6% for LDA and 4% for HSE06.", "A doped cell's stress-free phases are searched twice, the second time harder. So a lower form may remain.", "Another quasi-random arrangement of the dopants changed 36 energies between phases by 5% on average, and 27 meV per formula unit at most."], "energy_over_the_wurtzite_phase_meV_per_formula_unit": {"layered hexagonal (held flat)": {"r²SCAN+rVV10": 222.6, "r²SCAN": 214.3, "PBEsol": 220.8, "LDA": 239.9, "HSE06": 209.7, "methods_agree_on_the_sign": "yes"}, "zinc blende": {"r²SCAN+rVV10": -9.6, "r²SCAN": -8.3, "PBEsol": -11.3, "LDA": -13.2, "HSE06": -5.1, "methods_agree_on_the_sign": "yes"}}, "lowest_of_these": {"r²SCAN+rVV10": "zinc blende", "r²SCAN": "zinc blende", "PBEsol": "zinc blende", "LDA": "zinc blende", "HSE06": "zinc blende"}, "changes": {"from": "ZnO, stress-free", "the layered hexagonal (held flat) phase's energy over the wurtzite phase's, in meV per formula unit": {"r²SCAN+rVV10": 115.0, "r²SCAN": 95.5, "PBEsol": 99.1, "LDA": 115.5, "HSE06": 78.5, "methods_agree_on_the_sign": "yes"}, "the zinc blende phase's energy over the wurtzite phase's, in meV per formula unit": {"r²SCAN+rVV10": -27.0, "r²SCAN": -26.3, "PBEsol": -25.3, "LDA": -26.4, "HSE06": -28.0, "methods_agree_on_the_sign": "yes"}, "the wurtzite phase's gap, in eV": {"r²SCAN+rVV10": 1.46, "r²SCAN": 1.43, "PBEsol": 1.38, "LDA": 1.45, "HSE06": 1.44, "methods_agree_on_the_sign": "yes"}, "the wurtzite phase's last filled and first empty levels, in eV": {"HSE06": [-0.27, 1.18]}}, "phases": {"wurtzite": {"search": "PET-MAD relaxed 51 starts, of which 51 kept this phase, and r²SCAN+rVV10 refined 2.", "r²SCAN+rVV10": {"a_A": 2.998, "c_A": 4.858, "c_over_a": 1.62, "mean_u": 0.3777, "least_and_most_buckling_of_a_column_A": [0.46, 0.8], "volume_per_cation_site_A3": 18.9, "by_element": {"Zn": {"coordination": 4.0, "bond_A": 1.948, "bader_charge_e": 1.28}, "Be": {"coordination": 3.9, "bond_A": 1.682, "bader_charge_e": 1.76}, "O": {"coordination": 3.3, "bond_A": 1.781, "bader_charge_e": -1.48}}}, "r²SCAN": {"a_A": 3.006, "c_A": 4.87}, "PBEsol": {"a_A": 3.001, "c_A": 4.87}, "LDA": {"a_A": 2.966, "c_A": 4.818}, "gap_eV": {"r²SCAN+rVV10": 2.67, "r²SCAN": 2.69, "PBEsol": 2.1, "LDA": 2.26, "HSE06": 4.01}}, "layered hexagonal (held flat)": {"r²SCAN+rVV10": {"a_A": 3.073, "c_A": 4.81, "c_over_a": 1.565, "mean_u": 0.5, "least_and_most_buckling_of_a_column_A": [0.0, 0.0], "volume_per_cation_site_A3": 19.67, "by_element": {"Zn": {"coordination": 3.7, "bond_A": 1.945, "bader_charge_e": 1.3}, "Be": {"coordination": 3.1, "bond_A": 1.618, "bader_charge_e": 1.76}, "O": {"coordination": 2.6, "bond_A": 1.719, "bader_charge_e": -1.5}}}, "r²SCAN": {"a_A": 3.07, "c_A": 4.914}, "PBEsol": {"a_A": 3.076, "c_A": 4.836}, "LDA": {"a_A": 3.052, "c_A": 4.706}, "gap_eV": {"r²SCAN+rVV10": 2.58, "r²SCAN": 2.57, "PBEsol": 2.07, "LDA": 2.26, "HSE06": 3.94}, "last_filled_and_first_empty_levels'_shifts_from_the_wurtzite_phase_eV": {"HSE06": [0.01, -0.06]}}, "rock salt": {"search": "PET-MAD relaxed 27 starts, of which 0 kept this phase, and r²SCAN+rVV10 refined 2.", "not_found": "In r²SCAN+rVV10 it distorted past our own limit of 0.40 Å rms. It ended 0.81 Å rms from that lattice's sites. That end lies at +338.8 meV per formula unit from the wurtzite phase."}, "zinc blende": {"search": "PET-MAD relaxed 51 starts, of which 51 kept this phase, and r²SCAN+rVV10 refined 2.", "r²SCAN+rVV10": {"a_A": 4.22, "volume_per_cation_site_A3": 18.79, "by_element": {"Zn": {"coordination": 4.0, "bond_A": 1.949, "bader_charge_e": 1.27}, "Be": {"coordination": 4.0, "bond_A": 1.681, "bader_charge_e": 1.76}, "O": {"coordination": 3.3, "bond_A": 1.78, "bader_charge_e": -1.48}}}, "r²SCAN": {"a_A": 4.231}, "PBEsol": {"a_A": 4.227}, "LDA": {"a_A": 4.18}, "gap_eV": {"r²SCAN+rVV10": 2.62, "r²SCAN": 2.64, "PBEsol": 2.06, "LDA": 2.22, "HSE06": 3.93}, "last_filled_and_first_empty_levels'_shifts_from_the_wurtzite_phase_eV": {"HSE06": [-0.03, -0.12]}}}, "r²SCAN+rVV10_structure_of_the_wurtzite_phase": {"cell_A": [[8.994, 0.0, 0.0], [0.0, 10.385, 0.0], [0.0, 0.0, 9.715]], "fractional_positions": {"Zn": "0.0146 0.9889 0.0017; 0.1764 0.2554 0.0036; 0.0133 0.9974 0.4966; 0.1799 0.2570 0.4962; 0.0035 0.1648 0.7433; 0.1799 0.4206 0.7578; 0.0045 0.6687 0.2349; 0.1771 0.9139 0.2565; 0.0135 0.5110 0.4905; 0.0133 0.6671 0.7715; 0.1888 0.9038 0.7470; 0.3362 0.1695 0.2425; 0.4941 0.4236 0.2402; 0.4863 0.2512 0.5067; 0.4893 0.7467 0.0019; 0.5013 0.9083 0.2495; 0.4941 0.9095 0.7510; 0.8307 0.2511 0.0153; 0.6543 0.0019 0.4903; 0.8261 0.2545 0.4767; 0.6540 0.1719 0.7548; 0.8316 0.4168 0.7591; 0.6567 0.4967 0.0040; 0.8320 0.9271 0.2327; 0.6568 0.5049 0.5017; 0.8338 0.7479 0.4925; 0.6539 0.6611 0.7501; 0.8284 0.9093 0.7703", "Be": "0.0025 0.1800 0.2559; 0.1642 0.4231 0.2457; 0.0038 0.5033 0.0181; 0.1804 0.7423 0.0045; 0.1857 0.7455 0.4977; 0.3453 0.9979 0.9980; 0.4953 0.2410 0.9955; 0.3367 0.9911 0.5059; 0.3369 0.1667 0.7537; 0.4819 0.4159 0.7537; 0.3173 0.5059 0.0002; 0.3342 0.6583 0.2483; 0.3350 0.5094 0.4899; 0.4846 0.7450 0.4908; 0.3345 0.6553 0.7315; 0.6545 0.0080 0.0106; 0.6626 0.1756 0.2391; 0.8375 0.4224 0.2513; 0.8220 0.7500 0.0171; 0.6603 0.6624 0.2541", "O": "0.0125 0.0284 0.2002; 0.1524 0.2678 0.2053; 0.0076 0.1714 0.4224; 0.1922 0.4313 0.4191; 0.0057 0.9857 0.6971; 0.1906 0.2429 0.6987; 0.0013 0.1649 0.9412; 0.1603 0.4401 0.9569; 0.0005 0.4844 0.1894; 0.1981 0.7412 0.1742; 0.0306 0.6896 0.4346; 0.1950 0.9010 0.4582; 0.0032 0.4983 0.6863; 0.1903 0.7296 0.6710; 0.0033 0.6752 0.9749; 0.1982 0.8973 0.9497; 0.3379 0.0005 0.1620; 0.5157 0.2506 0.1647; 0.3337 0.1337 0.4375; 0.4749 0.4263 0.4391; 0.3403 0.0225 0.6769; 0.4735 0.2632 0.7061; 0.3478 0.1539 0.9327; 0.4704 0.4099 0.9359; 0.3124 0.5094 0.1757; 0.4976 0.7210 0.2011; 0.3340 0.6627 0.4301; 0.4774 0.8999 0.4514; 0.3489 0.5071 0.6750; 0.4773 0.7373 0.6701; 0.3177 0.6536 0.9230; 0.5041 0.9309 0.9531; 0.6586 0.0257 0.1774; 0.8318 0.2573 0.2144; 0.6485 0.1721 0.4063; 0.8350 0.4335 0.4185; 0.6664 0.9993 0.6876; 0.8286 0.2483 0.6762; 0.6496 0.1615 0.9524; 0.8563 0.4312 0.9562; 0.6863 0.5089 0.2053; 0.8077 0.7426 0.1859; 0.6423 0.6799 0.4269; 0.8333 0.9223 0.4304; 0.6381 0.4796 0.7038; 0.8351 0.7390 0.6906; 0.6827 0.6763 0.9472; 0.8130 0.9091 0.9721"}}, "run_times": ["one phase's search with PET-MAD, and its r²SCAN+rVV10 relaxations in our DFT code, 6 runs (96 atoms): 62 to 650 s each on 8 vCPUs (AMD EPYC, Intel Xeon).", "one route's r²SCAN+rVV10 relaxations and elastic bands in our DFT code, with starts and steps from PET-MAD (96 atoms): 1,086 s on 8 vCPUs (Intel Xeon).", "r²SCAN+rVV10 single points in our DFT code, with a search for lower electronic states and Bader charges (96 atoms): 294 s on 8 vCPUs (AMD EPYC).", "the phases, bands and saddle relaxed again in r²SCAN, in our DFT code, with steps from PET-MAD (96 atoms): 751 s on 8 vCPUs (AMD EPYC).", "r²SCAN single points in our DFT code, with a search for lower electronic states (96 atoms): 73 s on 8 vCPUs (AMD EPYC).", "the phases, bands and saddle relaxed again in PBEsol, in our DFT code, with steps from PET-MAD (96 atoms): 535 s on 8 vCPUs (AMD EPYC).", "PBEsol single points in our DFT code, with a search for lower electronic states (96 atoms): 117 s on 8 vCPUs (AMD EPYC).", "the phases, bands and saddle relaxed again in LDA, in our DFT code, with steps from PET-MAD (96 atoms): 561 s on 8 vCPUs (AMD EPYC).", "LDA single points in our DFT code, with a search for lower electronic states (96 atoms): 68 s on 8 vCPUs (Intel Xeon).", "HSE06 single points in our DFT code, with a search for lower electronic states (96 atoms): 28 s on one H100."]}